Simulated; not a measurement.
{"formula": "Ti3IrSe8", "space_group": "R-3m", "property": "Mössbauer parameters", "of": {"nucleus": "193Ir"}, "method": {"name": "r²SCAN+rVV10", "program": "dft", "known_error": "These runs use's own PAW data, which differ from the ground state's."}, "notes": ["Spin–orbit coupling is left out, which can move the gradients at and beside Ir. In our tests it moved some heavy elements' by next to nothing, and Bi's in Bi₂Se₃ by over half."], "structure": {"cell": {"a": 6.932, "c": 19.068}, "sites": [["Ti", "9d", 0.5, 0, 0.5], ["Ir", "3b", 0, 0, 0.5], ["Se", "6c", 0, 0, 0.2486], ["Se", "18h", 0.165, 0.835, 0.5817]], "relaxed_in": "r²SCAN+rVV10", "starting_structure": "a calculated one from the Alexandria database"}, "values": {"sites": {"Ir": {"isomer_shift_mm_per_s": -1.15, "quadrupole_splitting_mm_per_s": -2.31, "Vzz_1e21_V_per_m2": -15.0, "asymmetry": 0, "Vzz_axis": "along c"}}}, "ground_state": {"method": "r²SCAN+rVV10", "program": "dft", "energy_above_hull_meV_per_atom": 59, "magnetic_order": "none"}, "notes_on_the_results": {"notes": ["The parameters are for atoms at rest. Velocities are for the γ ray of 73 keV. The splitting has the sign of eQVzz, for the ground level's tabulated quadrupole moment Q of +751 mb (Stone, IAEA, INDC(NDS)-0833, 2021).", "By Löwdin's projections in the DFT code, Ir's d orbitals hold 7.87 electrons, and dxy + dx²−y² − (dxz + dyz)/2 − dz² is −0.03, with z along the axis of Vzz. These counts move charge from anions to cations, so they compare only between sites with like neighbours, and to about 0.03 electron. A positive imbalance makes Vzz more positive, but uneven p orbitals, which aren't counted, often outweigh it.", "The isomer shift is against Ir metal, from the density at the nucleus by a straight line that is fitted to the measured shifts of 7 sites. So few sites make the known error itself unsure, and five of them are complex ions, which we calculated in salts of our own choice."]}, "run_times": {"this_property": ["r²SCAN+rVV10 single point with electric field gradients (12 atoms, 9×9×9 k-mesh): 40 s on 4 vCPUs (Intel Xeon).", "r²SCAN+rVV10 single point with electric field gradients on a coarser k-mesh as a check (12 atoms, 7×7×7 k-mesh): 83 s on 4 vCPUs (Intel Xeon).", "r²SCAN+rVV10 single point (12 atoms, 7×7×7 k-mesh): 13 s on 16 vCPUs (AMD EPYC).", "Together these used 12 vCPU-minutes."]}}